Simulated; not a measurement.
{"formula": "SrMg2MoN4", "space_group": "Pmn2_1", "property": "large polarons", "method": {"name": "r²SCAN, by Fröhlich's model and Feynman's solution of it, from the band masses, the Born charges and the vibrations at Γ", "program": "dft", "known_error": "In our tests on six simple semiconductors and halides, the electrons' coupling lay within 20% of the value that follows from measurements in five (listed by Devreese, arXiv:cond-mat/0004497) and was half of it in CuCl (whose measured phonon we took from memory), and holes, edges of d or f bands and compounds of Pb, Bi or Po weren't tested."}, "notes": ["Masses are in electron masses, at the polar phonons' energy from each band edge, and α is the Fröhlich coupling. The model leaves out short-range forces, which can trap a carrier whatever its α.", "Here k is in the reciprocal vectors of the cell that is given.", "The remaining notes are on the crystal's structure and ground state.", "The gap in r²SCAN is typically 20 to 30% too narrow, by our tests."], "structure": {"cell": {"a": 7.458, "b": 5.736, "c": 5.467}, "sites": [["Sr", "2a", 0, 0.1821, 0], ["Mg", "4b", 0.2467, 0.3286, 0.4843], ["Mo", "2a", 0, 0.8035, 0.4766], ["N", "2a", 0, 0.1313, 0.5218], ["N", "2a", 0, 0.7565, 0.1394], ["N", "4b", 0.2009, 0.6647, 0.6103]], "relaxed_in": "r²SCAN", "starting_structure": "a calculated one from the Alexandria database"}, "values": {"electron_frohlich_coupling": 2.5, "electron_polaron_binding_meV": 176, "electron_polaron_mass_m_e": 4.5, "hole_frohlich_coupling": null, "hole_polaron_binding_meV": null, "hole_polaron_mass_m_e": null, "mean_longitudinal_polar_phonon_meV": 69}, "ground_state": {"method": "r²SCAN", "program": "dft", "energy_above_hull_meV_per_atom": 25, "magnetic_order": "none"}, "notes_on_the_results": {"notes": ["ε∞ is 5.00 and ε₀ is 10.7, and 1/ε∞ − 1/ε₀, as a mean over directions, is 0.106. The longitudinal polar modes that screen most lie between 23 and 107 meV. One mean stands for them only roughly.", "Electrons, at a point near k = (0.5, 0.23, 0.5): the conductivity mass is 2.5, and α uses ⟨√m⟩² = 2.5, over 2 bands. Summed over the polar modes, α is 2.50, and with a mean phonon of 68 meV the length √(ħ/2mω) is 4.7 Å. The polaron is bound by 176 meV, and its mass is 4.5. With the band's anisotropy, the coupling adds to the polaron's mass, to first order, as α = 2.93 would in a round band. The bands' mixing, which is left out, would make the polaron heavier. By direction and band, the masses run from about 1.2 to 11 or more, so one mass stands for them only roughly. So heavy a carrier, with so short a length, may really be a small polaron, which this model doesn't describe. The band is no ellipsoid, and by a rough estimate its warping could change the polaron's mass by a tenth to a fifth. Another valley at a point near k = (0.38, 0.5, 0), 0.14 eV further from the gap, is left out.", "Holes, at a point near k = (0, 0.5, 0.31): the conductivity mass is 2.2, and α uses ⟨√m⟩² = 2.0. Summed over the polar modes, α is 2.22, and with a mean phonon of 68 meV the length √(ħ/2mω) is 5.3 Å. The polaron is bound by 156 meV, and its mass is 3.7. With the band's anisotropy, the coupling adds to the polaron's mass, to first order, as α = 2.58 would in a round band. By direction and band, the masses run from about 0.93 to 5.1 or more, so one mass stands for them only roughly. So heavy a carrier, with so short a length, may really be a small polaron, which this model doesn't describe. Many carriers would lie further from the edge than the band was followed, so the conductivity mass and the polaron's mass are rough. None of these numbers for the holes counts as a value, since in r²SCAN another valley at the zone-boundary point k = (0, 0.5, 0), or a flat stretch of the band, lies within 0.05 eV of their edge, and the model leaves that out.", "Each band within 0.12 eV of an edge is calculated out to 0.4 Å⁻¹ from it, and interpolated smoothly between the calculated directions. The conductivity mass is from the carriers' mean squared speed in those bands, by Boltzmann's weights. Their kT is set to two fifths of the phonons' energy, so that a parabolic band's current would be carried at that energy.", "For the coupling and the range of masses, a band is taken as a parabola in each direction, which understates α and the polaron's mass where it flattens further out. Where it doesn't reach the phonons' energy, the parabola is fitted where it comes nearest to that, and is rough. In the coupling, a split-off band counts by its Boltzmann factor at 300 K, or is left out if it's over 0.04 eV away and flat in some direction. A polaron's mass is the conductivity mass times the factor that Feynman's whole solution gives for the ellipsoid that best fits its band."]}, "run_times": {"this_property": ["r²SCAN DFPT Γ-point phonons, permittivity and Born charges with their ground state (16 atoms, 36 k-points, further k-points of its own for the field's response): 27 s on 16 vCPUs (AMD EPYC).", "r²SCAN single point with band energies, 2 runs (16 atoms, 36 k-points): 18 s (bands at 98 k-points) and 18 s (bands at 204 k-points) on 16 vCPUs (Intel Xeon).", "r²SCAN single point with band energies, 6 runs (16 atoms, 36 k-points): from 10 s (bands at 1 k-point) to 40 s (bands at 15 k-points) on 4 vCPUs (Intel Xeon), summing to 2.1 min.", "Together these used 25 vCPU-minutes."]}}